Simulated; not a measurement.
{"formula": "Y5Ga2Si2", "space_group": "Cmce", "property": "relaxed structure and formation energy", "method": {"name": "r²SCAN", "program": "dft", "known_error": "On alloys and other crystals with few anions or none in our tests, it missed measured formation enthalpies by 0.05 eV per atom and volumes by 1.5% on average. Its competing phases and elements may have used any of our builds. Put on one zero, their energies agreed within 0.13 meV per atom in nine of ten, but about one magnetic run in fifty ended in another state."}, "notes": ["A learned potential took the relaxation's first steps, and DFT finished it. No distortion of lower symmetry was looked for, except any that an order of spins or orbitals brings, so the crystal may be unstable against one.", "The hull is built from a list of measured and predicted phases of these elements, in the same method. Most of those were relaxed by a learned potential and then loosely by DFT, which in a few left the potential's cell as it was.", "In our tests the cohesive energies of 22 transition metals missed by 0.4 eV per atom on average, and a compound carries its elements' errors in proportion.", "The states at the Fermi level are averaged over about 0.1 eV.", "A label such as Y1 counts that element's sites, in the structure's order.", "The formation energy is relative to hcp Y (ferromagnetic in r²SCAN, unlike the real metal; the moments lower that metal by about 40 meV per Y atom), α-Ga and diamond Si.", "Our list of phases has no other structure of this formula, so none was compared."], "caution": "Some of these results are doubtful; see the notes after them.", "values": {"formation_energy_eV_per_atom": -0.718, "energy_above_hull_meV_per_atom": 76, "cohesive_energy_eV_per_atom": 4.68, "band_gap_eV": 0.0, "states_at_fermi_level_per_eV_per_atom": 0.84, "unenhanced_sommerfeld_coefficient_mJ_per_K2_per_mol_of_atoms": 1.98, "density_g_per_cm3": 4.89, "volume_Å3_per_atom": 24.13, "magnetic_order": "none", "kind_of_order_is_decided_in_this_method": false, "list_of_orders": [{"order": "parallel spins", "energy_meV_per_magnetic_atom": 0}, {"order": "no moments", "energy_meV_per_magnetic_atom": 2.4}], "dimensions_of_bonding": 3, "is_polar": false, "nearest_neighbours_Å": {"Si–Si": 2.5, "Y–Ga": 2.99, "Y–Si": 3.01}, "neighbours": {"Y1": "4 Si (2 at 3.02 and 2 at 3.07 Å), 2 Ga at 3.17 Å and 8 Y (4 at 3.44 and 4 at 3.48 Å)", "Y2": "3 Ga (1 at 2.99, 1 at 3.00 and 1 at 3.04 Å), 3 Si (1 at 3.01, 1 at 3.07 and 1 at 3.09 Å) and 3 Y (1 at 3.44, 1 at 3.48 and 1 at 3.60 Å)", "Ga": "7 Y at 2.99 to 3.17 Å", "Si": "1 Si at 2.50 Å and 8 Y at 3.01 to 3.09 Å"}, "shortest_distances_of_other_pairs_Å": {"Ga–Ga": 3.96}, "lowest_mixture_of_other_formulas": [{"formula": "Y5Si3", "space_group": "P6_3/mcm", "share_of_atoms": 0.444, "formation_energy_eV_per_atom": -0.784, "structure_is_from": "the Materials Project"}, {"formula": "YGa", "space_group": "Cmcm", "share_of_atoms": 0.333, "formation_energy_eV_per_atom": -0.764, "structure_is_from": "the Materials Project"}, {"formula": "Y2GaSi", "space_group": "P2_1/m", "share_of_atoms": 0.222, "formation_energy_eV_per_atom": -0.858, "structure_is_from": "OQMD"}], "energy_above_that_mixture_meV_per_atom": 76}, "structure": {"cell": {"a": 15.028, "b": 7.636, "c": 7.57}, "sites": [["Y", "4a", 0, 0, 0], ["Y", "16g", 0.1362, 0.1824, 0.3239], ["Ga", "8d", 0.2109, 0, 0], ["Si", "8f", 0, 0.1146, 0.6175]], "relaxed_in": "r²SCAN", "before_relaxation": {"source": "a calculated one from the Alexandria database", "space_group": "Cmce", "cell": {"a": 15.082, "b": 7.611, "c": 7.583}, "sites": [["Y", "4a", 0, 0, 0], ["Y", "16g", 0.1348, 0.1837, 0.3217], ["Ga", "8d", 0.2133, 0, 0], ["Si", "8f", 0, 0.1153, 0.6182]]}}, "notes_on_the_results": {"notes": ["The magnetic order is undecided, since the lowest states are too close to rank with confidence. One of them has a net moment of 0.7 μB per formula unit, and the values are for another.", "This is the lowest state found from eight collinear starts. The list's distances and energies, per magnetic atom, are from rougher runs with fewer k-points, on the structure relaxed from parallel spins. With the full k-points, and relaxed only where that promised a gain, this state lies 1.7 meV per magnetic atom below parallel spins. Relaxing this order promised next to no gain, so its structure is the one to which the parallel start relaxed. The atoms that count as magnetic here are 1/5 of the Y."]}, "run_times": {"relaxation_and_ground_state": ["The learned potential PET-MAD, first guess at the structure, which DFT may not use (18 atoms): 8 s on 4 vCPUs (AMD EPYC).", "r²SCAN single point, 2 runs (18 atoms): 18 s (90 k-points, light settings) and 42 s (3×3×3 k-mesh, spin-polarised) on 4 vCPUs (AMD EPYC).", "r²SCAN single point, 11 runs: from 7 s (18 atoms, 200 k-points) to 67 s (18 atoms, 200 k-points, spin-polarised) on 16 vCPUs, summing to 4.6 min.", "r²SCAN relaxation (18 atoms, 90 k-points, spin-polarised, 5 steps): 57 s on 16 vCPUs (AMD EPYC).", "r²SCAN single point with band energies (18 atoms, 120 k-points, bands at 114 k-points): 25 s on 16 vCPUs (AMD EPYC).", "Together these used 1.7 vCPU-hours."]}}